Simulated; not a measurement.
{"formula": "CsAlVF6", "space_group": "Imma", "property": "magnetic ground state among collinear orders", "method": {"name": "r²SCAN+U (U = 1 eV on V)", "program": "dft", "known_error": "On oxides and halides with a U in our tests, it told rightly whether a magnet has a net moment or is an antiferromagnet in 158 of 184, missed measured ordered moments by 0.3 μB on average, and gave an order to 10 of 11 that really have none. Its competing phases and elements may have used any of our builds. Put on one zero, their energies agreed within 0.13 meV per atom in nine of ten, but about one magnetic run in fifty ended in another state."}, "notes": ["The moments are spins alone, and a site's is that within a sphere whose radius is about 0.4 of its atom's shortest bond.", "In our tests on five chlorides and bromides, the gap in r²SCAN with a U was up to 1.5 eV too narrow. We have tested no fluoride, whose gap may be several eV too narrow."], "caution": "Some of these results are doubtful; see the notes after them.", "structure": {"cell": {"a": 7.109, "b": 7.398, "c": 10.164}, "sites": [["Cs", "4e", 0, 0.25, 0.6157], ["Al", "4c", 0.25, 0.25, 0.25], ["V", "4a", 0, 0, 0], ["F", "4e", 0, 0.25, 0.2893], ["F", "4e", 0, 0.25, 0.9103], ["F", "16j", 0.2163, 0.078, 0.1278]], "relaxed_in": "r²SCAN+U (U = 1 eV on V)", "starting_structure": "a calculated one from the Alexandria database"}, "values": {"magnetic_order": "ferromagnetic", "kind_of_order_is_decided_in_this_method": false, "net_moment_μB_per_formula_unit": 3.0, "magnetisation_T": 0.26, "site_moments_μB": {"V": 2.27}, "list_of_orders": [{"order": "parallel spins", "energy_meV_per_magnetic_atom": 0}, {"order": "spins opposed in none of the V–V pairs at 3.70 Å, half at 6.20 Å and all at 7.11 Å", "energy_meV_per_magnetic_atom": 0.0}, {"order": "spins opposed in none of the V–V pairs at 3.70 Å, all at 6.20 Å and none at 7.11 Å", "energy_meV_per_magnetic_atom": 0.1}, {"order": "spins opposed in half of the V–V pairs at 3.70 Å, half at 6.20 Å and all at 7.11 Å", "energy_meV_per_magnetic_atom": 0.3}, {"order": "spins opposed in all of the V–V pairs at 3.70 Å, none at 6.20 Å and none at 7.11 Å", "energy_meV_per_magnetic_atom": 0.6}]}, "ground_state": {"method": "r²SCAN+U", "program": "dft", "energy_above_hull_meV_per_atom": 0}, "notes_on_the_results": {"notes": ["By their coarse meshes of k-points, the list's energies can be several meV off.", "The lowest orders that were compared lie within 1 meV per magnetic atom of each other, so in this method the crystal would order only below about 10 K, if at all, unless other pairs of spins couple more strongly.", "The magnetic order is undecided, since the lowest states are too close to rank with confidence. One of them has opposed spins and no net moment, and the values are for another.", "This is the lowest state found from ten collinear starts. The list's distances and energies, per V, are from rougher runs with fewer k-points, on the structure relaxed from parallel spins. With the full k-points, and relaxed only where that promised a gain, the best other state lies within 0.1 meV per V of it. The gap depends on the order: in r²SCAN+U and on the same k-points, another state, with opposed spins and no net moment, has a gap that is 0.12 eV wider. In the rougher runs, an opposed order at +0.6 meV per V has a gap in r²SCAN+U that is 0.35 eV wider than parallel spins'. The list leaves out further states, from +0.3 up."]}}